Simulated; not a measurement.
{"formula": "WO3", "space_group": "Im-3", "property": "orbital make-up of the electronic states", "method": {"name": "r²SCAN, with Löwdin's projections of the states", "program": "our DFT code", "known_error": "In our tests on 61 crystals, our DFT code and VASP agreed within 0.05 eV on a centre and 1 point on a share nine times in ten, but another choice of orbitals often changes a share by 10 to 60% of itself, and typically moves a centre by 0.1 eV, or by 0.3 for an early metal's d and 0.7 for a metal's p."}, "notes": ["Our DFT code projects the states on free atoms' orbitals, made orthogonal by Löwdin's method, and our own script averages over energy, so counts and shares are approximate.", "A shell's centre is the mean energy of the middle 80% of its filled states, over all its element's atoms, and its marks are the means around their 10% and 90% points. Its count includes its share of the bonds, so a formally empty shell has one too.", "What a shell has below the lowest energy that is counted, as in the 2s bands of N, O and F, is left out, so its count can be short.", "Energies are from the valence-band top, and states are counted down to −12 eV. A shell may have gaps between its marks, so its centre is a mean and needn't be a level. Weight in a distant band can pull a mark far out, and the centre too.", "The shares of the highest filled and the lowest empty state are means over any states that are degenerate with them. Those within 0.3 eV can differ, since a flatter band nearby can outweigh that state.", "The rest of the states lies in shells that aren't named, such as most elements' outer s, or in no orbital, as between the atoms. Most metals' empty p shells aren't projected on, so their neighbours' counts and shares take in part of that weight.", "These states are calculated without spin–orbit coupling, which would split W 5d.", "The remaining notes are on the crystal's structure and ground state.", "The gap in r²SCAN is typically 20 to 30% too narrow, by our tests.", "With spin–orbit coupling a gap in r²SCAN is usually too narrow, so it needn't be nearer the real one than the gap without."], "caution": "The crystal's structure or ground state is in some doubt; see the notes after the results.", "values": {"filled_shells": {"W 5d": {"electrons_per_atom": 3.0, "centre_eV": -4.4, "lower_mark_eV": -6.7, "upper_mark_eV": -2.4}, "O 2p": {"electrons_per_atom": 4.8, "centre_eV": -2.62, "lower_mark_eV": -5.7, "upper_mark_eV": -0.5}}, "shares_within_0.3_eV_of_the_valence_band_top_percent": {"O 2p": 99, "the rest": 1}, "shares_within_0.3_eV_of_the_conduction_band_bottom_percent": {"W 5d": 94, "O 2p": 6}, "shares_of_the_highest_filled_state_percent": {"O 2p": 99, "the rest": 1}, "shares_of_the_lowest_empty_state_percent": {"W 5d": 100}}, "structure": {"cell": {"a": 7.476}, "sites": [["W", "8c", 0.25, 0.25, 0.25], ["O", "24g", 0, 0.2159, 0.2802]], "relaxed_in": "r²SCAN", "starting_structure": "a calculated one from the Materials Project"}, "ground_state": {"method": "r²SCAN", "program": "our DFT code", "energy_above_hull_meV_per_atom": 41, "magnetic_order": "none"}, "notes_on_the_results": {"notes": ["The remaining notes are on the crystal's structure and ground state.", "The crystal lies 41 meV per atom above another structure of this formula, a measured one (COD 2106293) in space group P-1."]}, "run_times": {"this_property": ["Our DFT code, r²SCAN single point with density of states (16 atoms, 5×5×5 k-mesh, 11×11×11 k-mesh for the density of states): 9 s on 16 vCPUs (AMD EPYC)."]}}